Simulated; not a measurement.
{"formula": "MgMnF4", "space_group": "P2_1/c", "property": "phonon spectrum", "method": {"name": "harmonic phonons by finite displacements in r²SCAN+U", "program": "The DFT code for the forces and phonopy 4.13 for the interpolation, with our own scripts for the force constants and sums", "known_error": "In our tests of r²SCAN on magnetic insulators, mostly with a U, the highest optical frequency at Γ, without any longitudinal shift, was typically 1% from the measured one and at worst 35% (17 crystals), and the entropy, which lacks the spins' part, up to 22% too low (4)."}, "notes": ["The force constants are from frozen waves at 8 distinct wavevectors, on a superlattice that is at least 9 Å across.", "The LO–TO splitting is from Born charges and ε∞ found by perturbation theory with PBEsol+U, on the crystal as relaxed in PBEsol+U, with a U of 3.9 eV on Mn, so the longitudinal modes and the highest frequency are less sure than the rest.", "The optical frequencies at Γ are without the shift of the longitudinal modes.", "On a superlattice under 10 Å across the displacements may be off by 5% or more, since it has few of the long waves on which they rest.", "The sums over the modes are given whether or not the crystal survives to each temperature, and leave out anharmonicity, thermal expansion and the spins' part.", "An instability between the calculated wavevectors could be missed, as could a weak one to a uniform strain.", "The Debye temperature is that of a Debye spectrum with the same mean frequency, and can lie far from the usual one, which rests on the sound waves.", "The dispersion's lines are in the reciprocal axes of the conventional cell, and run from Γ up to the wave that doubles the primitive cell. A point with * is interpolated, which is least sure for the lowest branches, and can make a real mode imaginary. At ζ = 0 the longitudinal modes have their shift for that direction. On a superlattice under 10 Å across, a low mode with * can be off by half or more, as one was in our test of HfVGe.", "Wavevectors q are in the reciprocal axes of the conventional cell.", "The remaining notes are on the crystal's structure and ground state.", "In our tests on five chlorides and bromides, the gap in r²SCAN with a U was up to 1.5 eV too narrow. We have tested no fluoride, whose gap may be several eV too narrow.", "r²SCAN+U can choose the wrong magnetic order, or give one to a crystal that really has none."], "structure": {"cell": {"a": 5.688, "b": 4.787, "c": 5.672, "beta": 111.6}, "sites": [["Mg", "2a", 0, 0, 0], ["Mn", "2d", 0.5, 0, 0.5], ["F", "4e", 0.1367, 0.2054, 0.3331], ["F", "4e", 0.3374, 0.6767, 0.6328]], "relaxed_in": "r²SCAN+U (U = 1.7 eV on Mn)", "starting_structure": "a calculated one from the Alexandria database"}, "values": {"has_imaginary_modes": false, "highest_frequency_cm-1": 577, "optical_frequencies_at_gamma_cm-1": [70, 113, 116, 140, 154, 157, 172, 176, 179, 190, 232, 236, 256, 263, 268, 294, 304, 312, 316, 335, 340, 356, 368, 369, 407, 410, 415, 415, 431, 435, 475, 476, 496], "highest_longitudinal_frequency_at_gamma_cm-1": 577, "frequencies_at_zone_boundary_cm-1": {"q = (1/2, 1/2, 1/2)": [69, 69, 107, 107, 125, 125, 149, 149, 177, 177, 182, 182, 188, 188, 210, 210, 265, 265, 306, 306, 308, 308, 348, 348, 384, 384, 409, 409, 427, 427, 436, 436, 471, 471, 477, 477], "q = (0, 1/2, 0)": [81, 81, 106, 106, 116, 116, 156, 156, 176, 176, 185, 185, 219, 219, 255, 255, 264, 264, 299, 299, 314, 314, 320, 320, 350, 350, 391, 391, 401, 401, 418, 418, 480, 480, 535, 535], "q = (1/2, 0, 0)": [81, 99, 100, 102, 118, 134, 136, 161, 183, 192, 194, 218, 220, 223, 229, 252, 254, 274, 292, 297, 299, 303, 316, 327, 346, 351, 388, 389, 413, 418, 432, 443, 472, 477, 498, 570], "q = (0, 1/2, 1/2)": [84, 84, 131, 131, 132, 132, 157, 157, 170, 170, 194, 194, 204, 204, 242, 242, 250, 250, 301, 301, 314, 314, 331, 331, 354, 354, 392, 392, 410, 410, 442, 442, 471, 471, 512, 512], "q = (0, 0, 1/2)": [90, 90, 109, 109, 119, 119, 152, 152, 183, 183, 201, 201, 216, 216, 245, 245, 277, 277, 299, 299, 303, 303, 312, 312, 358, 358, 368, 368, 408, 408, 463, 463, 484, 484, 516, 516], "q = (1/2, 1/2, 0)": [103, 103, 120, 120, 129, 129, 140, 140, 174, 174, 179, 179, 205, 205, 240, 240, 292, 292, 301, 301, 314, 314, 322, 322, 356, 356, 368, 368, 408, 408, 465, 465, 476, 476, 497, 497], "q = (1/2, 0, 1/2)": [103, 103, 113, 113, 124, 124, 171, 171, 180, 180, 186, 186, 203, 203, 248, 248, 257, 257, 307, 307, 309, 309, 335, 335, 371, 371, 384, 384, 389, 389, 411, 411, 490, 490, 534, 534]}, "dispersion_cm-1": {"(ζ, 0, 0)": {"ζ = 0": [0, 0, 0, 70, 113, 119, 139, 157, 159, 172, 176, 180, 190, 236, 242, 256, 263, 268, 304, 312, 316, 326, 335, 355, 359, 368, 369, 407, 410, 415, 416, 435, 456, 475, 496, 577], "ζ = 1/4*": [50, 60, 81, 105, 119, 123, 147, 149, 162, 171, 176, 196, 212, 230, 242, 252, 274, 276, 293, 299, 312, 314, 332, 338, 339, 361, 387, 391, 405, 419, 436, 446, 457, 474, 498, 574], "ζ = 1/2": [81, 99, 100, 102, 118, 134, 136, 161, 183, 192, 194, 218, 220, 223, 229, 252, 254, 274, 292, 297, 299, 303, 316, 327, 346, 351, 388, 389, 413, 418, 432, 443, 472, 477, 498, 570]}, "(0, ζ, 0)": {"ζ = 0": [0, 0, 0, 70, 116, 116, 140, 154, 172, 176, 176, 179, 194, 232, 256, 260, 263, 268, 294, 304, 312, 317, 339, 340, 356, 369, 377, 407, 415, 415, 427, 431, 469, 476, 496, 557], "ζ = 1/4*": [56, 78, 91, 93, 103, 112, 134, 156, 164, 166, 183, 195, 205, 240, 245, 259, 260, 265, 295, 297, 315, 325, 332, 337, 350, 353, 393, 397, 402, 408, 419, 427, 476, 478, 511, 552], "ζ = 1/2": [81, 81, 106, 106, 116, 116, 156, 156, 176, 176, 185, 185, 219, 219, 255, 255, 264, 264, 299, 299, 314, 314, 320, 320, 350, 350, 391, 391, 401, 401, 418, 418, 480, 480, 535, 535]}, "(0, 0, ζ)": {"ζ = 0": [0, 0, 0, 70, 113, 117, 139, 157, 158, 172, 176, 180, 190, 234, 236, 256, 263, 268, 304, 312, 312, 316, 335, 347, 368, 369, 386, 407, 410, 415, 431, 435, 470, 475, 496, 551], "ζ = 1/4*": [51, 59, 87, 107, 111, 133, 146, 150, 158, 166, 177, 190, 204, 242, 243, 251, 269, 276, 299, 302, 306, 312, 327, 338, 343, 376, 380, 382, 393, 420, 453, 461, 471, 480, 494, 542], "ζ = 1/2": [90, 90, 109, 109, 119, 119, 152, 152, 183, 183, 201, 201, 216, 216, 245, 245, 277, 277, 299, 299, 303, 303, 312, 312, 358, 358, 368, 368, 408, 408, 463, 463, 484, 484, 516, 516]}}, "density_of_states": {"bin_width_cm-1": 40, "percent_of_modes": [0, 2, 9, 11, 11, 8, 8, 11, 10, 8, 8, 6, 5, 2, 0]}, "mean_frequency_cm-1": 282, "mean_frequency_by_element_cm-1": {"Mg": 340, "Mn": 203, "F": 287}, "debye_temperature_of_the_mean_frequency_K": 541, "widest_gap_cm-1": 0, "zero_point_energy_meV_per_atom": 52.4, "vibrational_free_energy_meV_per_atom": {"50 K": 52, "100 K": 51, "200 K": 40, "298 K": 21, "600 K": -77, "1000 K": -263}, "vibrational_entropy_J_per_K_mol_atoms": {"50 K": 1.2, "100 K": 5.3, "200 K": 14.7, "298 K": 22.5, "600 K": 38.4, "1000 K": 50.8}, "isochoric_heat_capacity_J_per_K_mol_atoms": {"50 K": 3.1, "100 K": 9.4, "200 K": 17.6, "298 K": 21.0, "600 K": 23.8, "1000 K": 24.5}, "isochoric_specific_heat_at_298_K_J_per_g_K": 0.812, "mean_on_site_force_constant_N_per_m": {"Mg": 187, "Mn": 172, "F": 110}, "rms_displacement_along_one_axis_at_298_K_Å": {"Mg": 0.083, "Mn": 0.089, "F": 0.106}, "rms_displacement_along_one_axis_at_0_K_Å": {"Mg": 0.051, "Mn": 0.045, "F": 0.063}, "rms_displacement_by_axis_at_298_K_Å": {"Mg": {"a": 0.082, "b": 0.086, "c": 0.084}, "Mn": {"a": 0.093, "b": 0.092, "c": 0.09}, "F": {"a": 0.106, "b": 0.111, "c": 0.106}}}, "ground_state": {"method": "r²SCAN+U", "program": "dft", "energy_above_hull_meV_per_atom": 7, "magnetic_order": "antiferromagnetic"}, "notes_on_the_results": {"notes": ["The zone's boundary is listed only where a wave doubles the cell. The softest mode there has 66% of its kinetic energy on Mn and 24% on F. Mn moves furthest.", "The spectrum has no gap wider than 6 cm⁻¹.", "The forces are those of its calculated antiferromagnetic order at 0 K."]}, "run_times": {"this_property": ["r²SCAN+U single point (24 atoms, 32 k-points, spin-polarised): 24 s on 4 vCPUs (AMD EPYC).", "r²SCAN+U single point, 90 runs (spin-polarised): from 7 s (24 atoms, 32 k-points) to 41 s (48 atoms, 16 k-points) on 16 vCPUs, summing to 22 min.", "PBEsol+U single point (24 atoms, 36 k-points, spin-polarised): 16 s on 4 vCPUs (AMD EPYC).", "PBEsol+U single point (24 atoms, 144 k-points, spin-polarised): 13 s on 16 vCPUs (AMD EPYC).", "PBEsol+U relaxation (24 atoms, 36 k-points, spin-polarised, 5 steps): 11 s on 16 vCPUs (AMD EPYC).", "PBEsol+U single point with band energies, 2 runs (24 atoms, 144 k-points, spin-polarised): 28 s (bands at 94 k-points) and 29 s (bands at 18 k-points) on 16 vCPUs.", "PBEsol+U DFPT permittivity and Born charges with their ground state (24 atoms, 36 k-points, further k-points of its own for the field's response, spin-polarised): 28 s on 16 vCPUs (AMD EPYC).", "phonopy, phonon spectrum and thermal properties from given force constants (12 atoms): 3 s on 4 vCPUs (AMD EPYC).", "phonopy, phonon density of states from given force constants (12 atoms): 2 s on 4 vCPUs (AMD EPYC).", "phonopy, phonon dispersion from given force constants (12 atoms): 2 s on 4 vCPUs (AMD EPYC).", "Together these used 6.5 vCPU-hours."]}}